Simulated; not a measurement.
{"material": "amorphous SiO₂/largely crystalline HfO₂ with an oxide layer of 75% Ti and 25% Mo", "family": "dipole layers between amorphous silica and largely crystalline hafnia", "design": {"dopant": "Ti", "codopant": "Mo", "share": 25}, "added_cations_1e14_per_cm2": {"Mo": 1.81, "Ti": 5.44}, "method": "Learned potentials made this structure. NEP89 quenched the two films, and PET-MAD relaxed them, and then, with every mass set to 25 u, melted the middle of the stack at 5000 K, held it at 3200 K for 4.5 ps, cooled it to 1400 K in 9 ps and then to 100 K, and relaxed it. r²SCAN at 500 eV (PAW, Γ point, dipole correction) then relaxed it for up to 12 steps, towards 0.12 eV/Å. Atoms tagged 0 stayed where the potentials put them, and those tagged 2 moved as one body. The undoped stacks' and crystalline oxides' values were calculated beforehand in the DFT code, with the same PAW files. A threshold shift is the vacuum step of a blank, which is the same stack with a layer of HfO₂, less this stack's.", "check_against_measurements": "This method missed its check: for six elements, differences between mean shifts were 0.32 V off, where 0.25 was allowed and predicting no change gives 0.44. That supports a large change's direction, and not its size. The other quantities are unchecked. No measured shift was compared for Mo. Measured with Ti alone, in other stacks: about +0.25 V for 1 nm of its oxide (Maeng et al., Applied Physics Letters 96, 082905, 2010).", "limits": "There is no silicon channel, gate metal or fixed charge, and the layer was put at the interface by hand. The potentials have no explicit long-range electrostatics. PET-MAD's energies favour large dipoles more than r²SCAN's do, so it probably exaggerates differences between layers. The slab's free faces can set its gap. The melt's height is fixed by an assumed volume for each oxide, which the added thickness mostly repeats.", "note": "This is one small glass. Its step scatters from glass to glass by 0.6 to 1.2 V, depending on the layer, so only the mean of many is a prediction. A state's shares are as the DFT code divides it among the atoms, and another division would give other shares.", "zero_of_the_shifts": "The blank only adds HfO₂ to HfO₂, which should shift nothing, yet its vacuum step lies 0.26 ± 0.05 V from that of the stack with no layer, for an unknown cause. So the zero of these shifts is unsure by about that much, and those from the blank were mostly more negative than the measured ones. This layer's mean shift is negative from the blank and positive from the stack with no layer, so the calculation doesn't show which way it moves a threshold.", "threshold_shift_of_all_cells_V": {"mean": -0.128, "standard_error": 0.061, "cells": 125, "mean_from_the_stack_with_no_layer": 0.131}, "r2SCAN": {"vacuum_step_hafnia_less_silica_eV": -1.258, "slab_gap_eV": 2.327, "highest_filled_state_shares": {"O": 0.96, "Si": 0.0, "Hf": 0.04, "Ti": 0.0, "Mo": 0.0}, "lowest_empty_state_shares": {"O": 0.34, "Si": 0.0, "Hf": 0.03, "Ti": 0.14, "Mo": 0.48}, "threshold_shift_V": -0.686, "largest_force_left_eV_per_angstrom": 0.091, "dopants": {"Mo": {"effective_coordination_number": 4.0, "oxygen_bond_angstrom": 1.795, "share_of_its_oxygens_on_Si": 0.0, "share_of_its_oxygens_on_Hf": 0.44}, "Ti": {"effective_coordination_number": 4.2, "oxygen_bond_angstrom": 1.855, "share_of_its_oxygens_on_Si": 0.57, "share_of_its_oxygens_on_Hf": 0.3}}, "Si_O_Si_bridges": 40, "oxygens_on_one_Si": 17, "O_O_bonds": 0}, "structure_from_the_learned_potentials": {"cell_angstrom": [10.5, 10.5, 30.0], "elements": "O O O O O Si Si O Si Si Si Si O O O O O O Si O O O Si O Si Si O Si Si O O O O O O Si O O O O Si O O O O Si Si Si O O O Si Si Si O O O O O O O Si O O O Si O O Si Si O O Hf Hf O Hf Hf O Hf O O O O O Hf O O O O Hf O O Hf Hf Hf Hf Hf O Hf O O Hf Hf O O O O O O O O Hf O O Hf O Hf O O O O O Hf O O Hf O O O O O Hf O O O O Hf O Hf O O O Hf O O O Ti O Ti O O Mo O O O O Ti O O O O O Ti Ti O O Ti O Mo O", "tags": "11100010101011010011110001001100010111001110101101010011110111000111000021212112221112111112212111112221211122222222222121111112212221112112122211111111111111111111111111", "positions_angstrom": [[7.228, 1.057, 11.414], [1.407, 7.631, 10.289], [9.106, 7.048, 16.285], [3.056, 2.138, 5.581], [9.836, 2.84, 7.874], [6.588, 8.017, 8.831], [6.433, 8.025, 13.625], [6.633, 6.939, 7.627], [2.811, 8.227, 9.686], [5.746, 5.693, 7.139], [6.182, 4.51, 12.643], [9.728, 3.36, 6.32], [9.679, 9.398, 10.599], [1.32, 2.464, 16.709], [7.892, 8.933, 8.676], [2.125, 0.255, 11.127], [4.562, 0.267, 6.749], [6.863, 2.815, 7.814], [7.753, 6.52, 11.195], [1.78, 2.477, 12.485], [5.327, 0.542, 15.356], [6.66, 7.27, 10.252], [1.737, 2.535, 6.415], [1.404, 1.349, 7.491], [3.181, 6.99, 6.994], [0.083, 6.976, 9.585], [0.522, 5.616, 8.823], [4.098, 9.515, 7.615], [10.201, 9.7, 12.095], [3.304, 9.9, 13.346], [2.936, 9.624, 8.767], [5.341, 8.984, 8.504], [10.031, 4.957, 6.445], [10.273, 0.825, 12.146], [1.696, 6.51, 6.593], [1.105, 1.482, 11.415], [3.69, 8.672, 10.996], [2.461, 6.254, 13.684], [3.284, 7.019, 8.629], [5.412, 4.876, 8.5], [3.49, 10.12, 11.76], [0.581, 1.918, 9.945], [4.716, 5.233, 12.499], [1.871, 3.975, 7.183], [4.963, 7.4, 13.829], [6.883, 3.196, 6.219], [1.133, 5.717, 14.524], [0.601, 2.298, 18.178], [3.531, 8.483, 6.492], [10.284, 6.402, 13.851], [0.426, 2.668, 5.459], [4.06, 6.031, 13.763], [5.512, 3.273, 8.614], [0.095, 1.511, 8.447], [10.244, 8.137, 8.471], [7.549, 7.246, 12.659], [9.274, 6.632, 10.566], [7.332, 8.035, 14.985], [6.562, 4.777, 6.09], [4.64, 0.732, 11.505], [5.902, 2.916, 12.608], [9.356, 9.392, 9.004], [9.449, 0.382, 8.349], [4.343, 6.039, 6.414], [8.344, 2.953, 5.612], [5.798, 1.835, 11.391], [5.545, 2.746, 10.103], [1.25, 6.183, 16.061], [0.892, 5.282, 7.285], [4.426, 1.811, 6.372], [4.299, 2.592, 7.795], [5.72, 2.302, 5.524], [7.449, 1.725, 24.111], [8.911, 0.19, 18.376], [2.196, 0.581, 24.53], [0.567, 8.411, 20.175], [3.948, 1.731, 24.11], [5.667, 4.077, 20.655], [7.516, 8.045, 17.146], [2.193, 5.835, 24.538], [0.446, 2.984, 22.532], [9.196, 8.274, 24.48], [3.542, 6.992, 17.397], [1.636, 8.877, 18.397], [3.85, 3.477, 20.031], [5.701, 0.581, 24.534], [4.011, 5.677, 19.509], [2.204, 4.233, 20.898], [4.237, 1.368, 20.068], [6.066, 0.654, 19.695], [9.232, 9.163, 20.751], [0.444, 5.51, 22.724], [3.944, 6.985, 24.108], [0.484, 7.68, 17.085], [9.197, 9.642, 23.001], [0.593, 5.236, 20.314], [7.345, 8.27, 20.459], [5.85, 9.592, 20.949], [6.054, 5.523, 19.13], [7.984, 10.331, 16.57], [9.194, 5.833, 24.541], [0.445, 1.728, 24.111], [5.697, 9.646, 23.005], [2.224, 2.291, 18.919], [5.696, 5.837, 24.537], [0.143, 6.702, 19.001], [3.349, 2.536, 15.213], [7.963, 1.354, 19.954], [7.448, 0.26, 22.713], [5.695, 3.023, 24.485], [9.197, 3.019, 24.493], [2.195, 9.648, 23.002], [2.193, 8.276, 24.474], [0.445, 8.236, 22.521], [7.447, 6.982, 24.11], [0.445, 0.263, 22.715], [9.196, 4.392, 23.018], [7.455, 2.982, 22.532], [5.692, 8.277, 24.48], [0.921, 8.924, 12.754], [3.947, 8.237, 22.522], [4.279, 3.46, 17.984], [8.647, 3.23, 19.532], [2.087, 9.601, 20.877], [6.236, 1.242, 17.819], [2.571, 0.258, 19.268], [9.241, 4.659, 20.875], [7.451, 8.232, 22.524], [3.945, 5.509, 22.725], [7.753, 1.278, 14.377], [3.949, 0.263, 22.718], [5.696, 4.397, 23.016], [2.198, 3.022, 24.485], [3.426, 0.433, 17.446], [7.584, 6.975, 18.932], [7.345, 4.122, 18.553], [0.444, 6.984, 24.107], [0.469, 0.704, 18.877], [3.828, 7.427, 20.535], [9.195, 0.576, 24.531], [1.868, 6.911, 20.773], [7.448, 5.509, 22.724], [2.193, 4.395, 23.014], [3.948, 2.985, 22.528], [6.787, 4.965, 14.102], [9.502, 8.828, 18.043], [3.232, 2.278, 17.037], [7.147, 9.537, 18.844], [1.766, 9.605, 14.297], [5.81, 6.921, 20.692], [0.169, 3.704, 19.008], [6.703, 1.221, 16.002], [6.478, 3.041, 15.991], [1.17, 0.738, 14.588], [8.972, 9.363, 13.141], [2.629, 8.871, 15.846], [9.3, 7.748, 14.523], [6.296, 6.095, 17.002], [0.132, 8.735, 15.292], [0.956, 4.125, 14.443], [4.339, 5.174, 15.127], [5.488, 8.734, 16.797], [5.992, 4.808, 15.738], [7.66, 0.219, 12.964], [7.236, 4.998, 11.481], [9.384, 2.131, 17.825], [1.746, 2.496, 14.381], [6.29, 9.547, 13.1], [3.787, 8.646, 17.243], [4.05, 8.993, 19.168]]}, "structure_after_r2SCAN": {"cell_angstrom": [10.5, 10.5, 30.0], "elements": "O O O O O Si Si O Si Si Si Si O O O O O O Si O O O Si O Si Si O Si Si O O O O O O Si O O O O Si O O O O Si Si Si O O O Si Si Si O O O O O O O Si O O O Si O O Si Si O O Hf Hf O Hf Hf O Hf O O O O O Hf O O O O Hf O O Hf Hf Hf Hf Hf O Hf O O Hf Hf O O O O O O O O Hf O O Hf O Hf O O O O O Hf O O Hf O O O O O Hf O O O O Hf O Hf O O O Hf O O O Ti O Ti O O Mo O O O O Ti O O O O O Ti Ti O O Ti O Mo O", "tags": "11100010101011010011110001001100010111001110101101010011110111000111000021212112221112111112212111112221211122222222222121111112212221112112122211111111111111111111111111", "positions_angstrom": [[7.292, 1.058, 11.368], [1.41, 7.642, 10.275], [9.209, 6.994, 16.261], [3.056, 2.138, 5.581], [9.836, 2.84, 7.874], [6.588, 8.017, 8.831], [6.53, 8.011, 13.603], [6.633, 6.939, 7.627], [2.819, 8.225, 9.68], [5.746, 5.693, 7.139], [6.259, 4.472, 12.611], [9.728, 3.36, 6.32], [9.716, 9.391, 10.588], [1.397, 2.442, 16.669], [7.892, 8.933, 8.676], [2.177, 0.248, 11.095], [4.562, 0.267, 6.749], [6.863, 2.815, 7.814], [7.773, 6.496, 11.162], [1.829, 2.446, 12.472], [5.412, 0.458, 15.265], [6.665, 7.248, 10.239], [1.737, 2.535, 6.415], [1.404, 1.349, 7.491], [3.181, 6.99, 6.994], [0.092, 6.982, 9.57], [0.522, 5.616, 8.823], [4.098, 9.515, 7.615], [10.284, 9.657, 12.079], [3.381, 9.91, 13.317], [2.936, 9.624, 8.767], [5.341, 8.984, 8.504], [10.031, 4.957, 6.445], [10.333, 0.784, 12.145], [1.696, 6.51, 6.593], [1.148, 1.463, 11.399], [3.718, 8.655, 10.979], [2.566, 6.237, 13.644], [3.284, 7.019, 8.629], [5.412, 4.876, 8.5], [3.542, 10.111, 11.728], [0.59, 1.908, 9.945], [4.812, 5.222, 12.472], [1.871, 3.975, 7.183], [5.059, 7.39, 13.818], [6.883, 3.196, 6.219], [1.244, 5.696, 14.484], [0.677, 2.256, 18.14], [3.531, 8.483, 6.492], [10.392, 6.388, 13.821], [0.426, 2.668, 5.459], [4.163, 6.02, 13.738], [5.512, 3.273, 8.614], [0.095, 1.511, 8.447], [10.247, 8.137, 8.451], [7.589, 7.211, 12.618], [9.287, 6.634, 10.541], [7.438, 7.992, 14.957], [6.562, 4.777, 6.09], [4.711, 0.694, 11.456], [5.953, 2.882, 12.594], [9.361, 9.389, 8.996], [9.449, 0.382, 8.349], [4.343, 6.039, 6.414], [8.344, 2.953, 5.612], [5.851, 1.816, 11.364], [5.555, 2.755, 10.104], [1.377, 6.158, 16.021], [0.892, 5.282, 7.285], [4.426, 1.811, 6.372], [4.299, 2.592, 7.795], [5.72, 2.302, 5.524], [7.529, 1.642, 24.077], [8.993, 0.132, 18.322], [2.276, 0.498, 24.497], [0.654, 8.348, 20.164], [4.028, 1.649, 24.077], [5.762, 3.988, 20.603], [7.598, 7.969, 17.124], [2.273, 5.752, 24.505], [0.526, 2.902, 22.498], [9.276, 8.192, 24.446], [3.641, 6.968, 17.424], [1.723, 8.824, 18.362], [3.926, 3.413, 20.007], [5.781, 0.498, 24.5], [4.084, 5.594, 19.49], [2.276, 4.165, 20.868], [4.308, 1.3, 20.021], [6.121, 0.564, 19.627], [9.313, 9.093, 20.726], [0.524, 5.427, 22.69], [4.024, 6.902, 24.075], [0.573, 7.604, 17.09], [9.277, 9.56, 22.968], [0.668, 5.162, 20.296], [7.435, 8.207, 20.427], [5.95, 9.526, 20.917], [6.121, 5.459, 19.081], [8.076, 10.298, 16.522], [9.274, 5.75, 24.508], [0.525, 1.645, 24.078], [5.777, 9.563, 22.972], [2.299, 2.251, 18.877], [5.776, 5.754, 24.504], [0.231, 6.634, 18.982], [3.427, 2.49, 15.166], [7.998, 1.298, 19.874], [7.528, 0.177, 22.68], [5.775, 2.94, 24.452], [9.277, 2.937, 24.46], [2.275, 9.566, 22.968], [2.273, 8.193, 24.44], [0.525, 8.153, 22.488], [7.527, 6.899, 24.077], [0.525, 0.18, 22.682], [9.276, 4.309, 22.985], [7.535, 2.9, 22.499], [5.772, 8.194, 24.446], [1.009, 8.89, 12.734], [4.027, 8.154, 22.488], [4.374, 3.397, 17.95], [8.714, 3.169, 19.49], [2.156, 9.553, 20.841], [6.239, 1.136, 17.742], [2.638, 0.21, 19.229], [9.315, 4.578, 20.846], [7.531, 8.149, 22.49], [4.025, 5.426, 22.692], [7.841, 1.234, 14.332], [4.029, 0.18, 22.684], [5.776, 4.314, 22.982], [2.278, 2.94, 24.452], [3.478, 0.387, 17.398], [7.672, 6.906, 18.905], [7.442, 4.077, 18.5], [0.524, 6.901, 24.074], [0.55, 0.664, 18.827], [3.909, 7.37, 20.492], [9.275, 0.493, 24.498], [1.963, 6.853, 20.734], [7.528, 5.426, 22.691], [2.273, 4.313, 22.981], [4.028, 2.902, 22.495], [6.891, 4.912, 14.064], [9.594, 8.776, 18.014], [3.312, 2.244, 17.0], [7.245, 9.467, 18.798], [1.861, 9.574, 14.284], [5.878, 6.869, 20.632], [0.249, 3.654, 18.977], [6.764, 1.154, 15.947], [6.496, 2.97, 15.925], [1.234, 0.69, 14.584], [9.064, 9.316, 13.128], [2.785, 8.823, 15.783], [9.421, 7.729, 14.522], [6.381, 6.051, 16.965], [0.245, 8.699, 15.306], [1.056, 4.106, 14.41], [4.443, 5.148, 15.093], [5.596, 8.694, 16.787], [6.093, 4.756, 15.695], [7.774, 0.202, 12.905], [7.296, 4.959, 11.436], [9.459, 2.086, 17.785], [1.815, 2.457, 14.369], [6.402, 9.534, 13.072], [3.887, 8.618, 17.216], [4.142, 8.981, 19.145]]}, "run_times": ["melt and quench of 2 cells with the learned potential PET-MAD, 64 runs (170 atoms): 2,052 to 5,872 s each on 4 vCPUs (AMD EPYC, Intel Xeon).", "r²SCAN relaxation, 127 runs (170 atoms): 117 to 719 s each on 16 vCPUs (AMD EPYC, Intel Xeon).", "HSE06 single point, 4 runs (170 atoms): 478 to 1,026 s each on 16 vCPUs (AMD EPYC, Intel Xeon)."]}